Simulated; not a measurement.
{"formula": "FrTe2O6", "space_group": "R-3m", "property": "electric field gradients and quadrupole couplings", "method": {"name": "r²SCAN", "program": "dft", "known_error": "In our tests on 74 crystals, 83 quadrupole couplings of various elements lay typically 10% from the measured ones, and within 25% four times in five, though small ones can be far off."}, "notes": ["The gradients are for atoms at rest. Vzz is the tensor's principal value of largest size. A coupling is the size of eQVzz/h, for the isotope's tabulated quadrupole moment Q (Stone, IAEA, INDC(NDS)-0833, 2021). A site's number counts its element's sites in the structure's order.", "Spin–orbit coupling is left out, which can move the gradients at and beside Te. In our tests it moved some heavy elements' by next to nothing, and Bi's in Bi₂Se₃ by over half.", "We haven't compared a gradient at Fr with measurement, so the known error doesn't cover it.", "The remaining notes are on the crystal's structure and ground state.", "Nearly all the compounds of Fr from which the hull is built are copies of like elements' compounds, so a missing competing phase is likelier than usual."], "structure": {"cell": {"a": 7.333, "c": 18.436}, "sites": [["Fr", "6c", 0, 0, 0.3767], ["Te", "3a", 0, 0, 0], ["Te", "9d", 0.5, 0, 0.5], ["O", "18h", 0.1294, 0.8706, 0.1853], ["O", "18h", 0.1353, 0.8647, 0.9344]], "relaxed_in": "r²SCAN", "starting_structure": "a guess, made by putting other elements into another crystal's structure, with its cell estimated from like compounds, by learned potentials and a fit to DFT's volumes"}, "values": {"sites": {"Fr": {"Vzz_1e21_V_per_m2": -2.24, "asymmetry": 0.0}, "Te1": {"Vzz_1e21_V_per_m2": -7.87, "asymmetry": 0.0}, "Te2": {"Vzz_1e21_V_per_m2": -13.5, "asymmetry": 0.39}, "O1": {"Vzz_1e21_V_per_m2": 15.4, "asymmetry": 0.41, "Vzz_axis": "at right angles to c", "isotope": "17O", "quadrupole_coupling_size_MHz": 9.54, "highest_NQR_line_MHz": 2.78}, "O2": {"Vzz_1e21_V_per_m2": 15.7, "asymmetry": 0.25, "Vzz_axis": "at 13° to its shortest bond (to Te)", "isotope": "17O", "quadrupole_coupling_size_MHz": 9.69, "highest_NQR_line_MHz": 2.87}}}, "ground_state": {"method": "r²SCAN", "program": "dft", "energy_above_hull_meV_per_atom": 0, "magnetic_order": "none"}, "notes_on_the_results": {"notes": ["By Löwdin's projections, O1's p orbital along the axis of Vzz holds 1.43 electrons, and the two across it 1.84 each on average; O2's p orbital along the axis of Vzz holds 1.42 electrons, and the two across it 1.84 each on average. These counts move charge from anions to cations, so they compare only between sites with like neighbours, and to about 0.03 electron. In our tests such counts followed large changes of a gradient, but not always those of about 10%.", "The remaining notes are on the crystal's structure and ground state.", "At its size, the gap in r²SCAN is typically 20 to 40% too narrow, by our tests, and can be under half the real one."]}, "run_times": {"this_property": ["r²SCAN single point with electric field gradients (18 atoms, 5×5×5 k-mesh): 23 s on 4 vCPUs (Intel Xeon).", "r²SCAN single point (18 atoms, 5×5×5 k-mesh): 13 s on 4 vCPUs (AMD EPYC).", "Together these used 2.4 vCPU-minutes."]}}